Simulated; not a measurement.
{"material": "amorphous Hf₆₈Zr₁₇Al₁₀Si₅ oxide", "nominal_atomic_percent": {"Al": 3.39, "Hf": 23.05, "O": 66.1, "Si": 1.69, "Zr": 5.76}, "how_its_cells_were_made": "The learned potential PET-MAD-S 1.6 cooled 6 melts of about 100 atoms (starting temperature 4300 to 4500 K) at 94 to 99 K/ps, with its pressure corrected to DFT's, to 45% of their starting temperature, and then to 300 K in a few ps. VASP, in r²SCAN+rVV10 without spin, then relaxed each glass's atoms and volume at 0 K. Springs kept the hot anions from pairing. So fast a quench leaves more disorder than a real glass has, and the composition may really crystallise or unmix.", "cells": 6, "density": {"method": "The volume that VASP's r²SCAN+rVV10 gave after the learned potential's quench.", "known_error": "It was 4% from the measured density (root mean square) in 45 oxide glasses and dense films.", "g_per_cm3": 8.12}, "thermal_conductivity": {"method": "Calculated by the harmonic theory of Allen and Feldman, in r²SCAN+rVV10 without spin, by our plane-wave PAW DFT code. That relaxed each cell's atoms again at its volume, to 0.003 eV/Å, and found its force constants by perturbation theory, at 500 eV and Γ. They were interpolated to 4×4×4 wavevectors, with the long-ranged forces of the Born charges. A mode's diffusivity sums its couplings to the others by the heat flux, and we gave that sum's delta function a Gaussian's standard deviation of 1.2 meV, which is four spacings of the lower half of the modes. The modes have Bose–Einstein statistics, and the structure is frozen at every temperature. Anharmonicity, the long free paths of sound waves, any electrons' heat and a film's interfaces are left out.", "known_error": "It usually reads low, and it failed its check on films. For about 55 bulk oxide glasses at room temperature, it gave a median 0.8 of the measured value, and 0.65 to 1.1 for eight in ten. About a quarter of those were measured as diffusivities, which we multiplied by our own heat capacities. For 19 oxide and nitride films the median was 0.8 too, but that range was 0.5 to 1.6, and it predicted the changes between one laboratory's films no better than assuming none. In–Zn and In–Ga–Zn oxides read 0.45 to 0.75, and no oxide of Hf or Zr could be checked. Other temperatures are nearly unchecked, and the cold values can be much lower still, as Si₃N₄'s was at 100 K.", "numerical_tests": "In tests on three to fourteen oxide cells each, other k-points, a higher cutoff or HSE06 moved the value at 300 K by under 2%. Twice the atoms moved Al₂O₃'s by 2%, and SiO₂'s by −1 ± 8%. VASP's force constants, with our own sum, agreed within 3% in two cells.", "cautions": ["Some of these results are doubtful; see the notes after them."], "at_300_k_w_per_m_k": 0.874, "its_standard_error_over_the_cells": 0.01, "by_cell_at_300_k_w_per_m_k": {"1": 0.892, "2": 0.917, "3": 0.85, "4": 0.892, "5": 0.815, "6": 0.876}, "thermal_diffusivity_at_300_k_mm2_per_s": 0.341, "by_temperature_w_per_m_k": {"100 K": 0.407, "150 K": 0.577, "200 K": 0.708, "250 K": 0.804, "300 K": 0.874, "400 K": 0.961, "500 K": 1.01, "600 K": 1.04}, "notes_on_the_results": {"cautions": ["In cell 5, the Bragg reflections are near or over our limit for a glass, so there may be some crystalline order.", "In cells 2, 3 and 6, some interpolated modes away from Γ are imaginary, and are left out."]}}, "minimum_thermal_conductivity": {"method": "Cahill and Pohl's formula, for comparison, with the speeds of sound from Voigt's averages of VASP's r²SCAN+rVV10 elastic constants. For those a learned potential proposed how the ions follow a strain.", "known_error": "For about 75 oxides and nitrides, the value at 300 K was a median 1.0 times the measured one, and 0.7 to 1.6 for eight in ten. Such cells' Young's moduli average about a fifth under the measured ones, so the speeds are probably a tenth low.", "longitudinal_and_transverse_speeds_km_per_s": [5.05, 2.65], "at_300_k_w_per_m_k": 0.98, "at_high_temperature_w_per_m_k": 1.1}, "thermodynamics": {"method": "Our harmonic sums over the same r²SCAN+rVV10 modes of our DFT code, at constant volume.", "known_error": "They weren't checked against measurements. They leave out anharmonicity, expansion, the glass transition and the configurational entropy.", "heat_capacity_j_per_g_k": {"100 K": 0.126, "150 K": 0.192, "200 K": 0.245, "250 K": 0.285, "300 K": 0.315, "400 K": 0.354, "500 K": 0.377, "600 K": 0.39}, "vibrational_entropy_at_300_k_j_per_k_and_mole_of_atoms": 19.0, "zero_point_energy_mev_per_atom": 71.6}, "vibrations": {"method": "Our sums over the same harmonic r²SCAN+rVV10 modes and Allen–Feldman diffusivities of our DFT code, with the cells pooled. A participation ratio is 1 where all atoms share a mode's energy equally.", "known_error": "They weren't checked against measurements. In four cells of various glasses, VASP's wavenumbers agreed within about 5 cm⁻¹ (root mean square). So small a cell describes the lowest band poorly, and overstates a localised mode's participation ratio.", "columns": ["per cent of the modes", "their mean diffusivity in mm²/s", "per cent of the conductivity at 300 K", "their mean participation ratio at Γ", "per cent of the infrared intensity at Γ, by the Born charges of every cell"], "by_wavenumber_per_cm": {"0 to 100": [8.4, 0.566, 18.7, 0.2, 0.7], "100 to 200": [17.6, 0.362, 24.2, 0.28, 4.5], "200 to 300": [15.4, 0.29, 15.7, 0.37, 17.7], "300 to 400": [13.9, 0.318, 13.9, 0.38, 24.3], "400 to 500": [13.8, 0.327, 12.3, 0.36, 22.4], "500 to 600": [12.5, 0.291, 8.4, 0.32, 13.9], "600 to 700": [7.8, 0.292, 4.3, 0.29, 6.0], "700 to 800": [6.3, 0.221, 2.1, 0.2, 4.4], "800 to 900": [2.8, 0.104, 0.3, 0.07, 3.2], "900 to 1000": [1.2, 0.035, 0.0, 0.04, 2.0], "1000 to 1100": [0.3, 0.046, 0.0, 0.03, 1.0]}}, "dielectric_response": {"method": "Perturbation theory in r²SCAN+rVV10 by our DFT code, on a shifted 2×2×2 mesh, with the ions' part from the harmonic modes at Γ. One soft mode can dominate that part in a cell, so these are medians over every cell.", "known_error": "These weren't themselves checked against measurements. In 356 oxide cells both constants were a median 2% above those of a method in VASP, whose static constant erred by about 25% against measured oxides. That one was 1.6 to 1.8 times too high for five of nine films with much La or Zr, and only 0.4 to 0.6 of the four highest measured constants, those of Nb₂O₅, SrTa₂O₆, LaLuO₃ and a bismuth borate.", "electronic_dielectric_constant": 4.32, "static_dielectric_constant": 19.0, "mean_born_charges_e": {"Al": 3.11, "Hf": 4.97, "O": -2.43, "Si": 3.54, "Zr": 5.11}}, "run_times": ["r²SCAN+rVV10 relaxation, perturbation theory with a field and Allen–Feldman sums in our DFT code, 6 runs (98 to 103 atoms): 546 to 893 s each on 16 vCPUs (AMD EPYC)."]}